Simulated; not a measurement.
{"formula": "C20H28CuNa2O26", "space_group": "C2/m", "property": "band gap", "method": {"name": "HSE06, without phonons or spin–orbit coupling", "program": "dft", "known_error": "In our tests on nine magnetic oxides of copper, HSE06's gap was always wider than the measured one, by 1.4 eV on average."}, "notes": ["Excitations within a partly filled d shell can absorb light far below this gap.", "Coordinates of k are in the reciprocal axes of the conventional cell.", "The remaining notes are on the crystal's structure and ground state.", "r²SCAN binds monovalent Cu in oxides too weakly against divalent Cu and the metal, by about 0.1 eV for each Cu atom in our test against measurement. So it makes Cu₂O unstable against CuO and Cu, though the real one is stable.", "r²SCAN+rVV10 can choose the wrong magnetic order, or give one to a crystal that really has none."], "caution": "The crystal's structure or ground state is in some doubt; see the notes after the results.", "structure": {"cell": {"a": 7, "b": 20.275, "c": 10.28, "beta": 103.08}, "sites": [["Na", "4i", 0.3178, 0, 0.3288], ["Cu", "2a", 0, 0, 0], ["H", "4h", 0, 0.1271, 0.5], ["H", "4h", 0, 0.3671, 0.5], ["H", "8j", 0.0741, 0.3757, 0.0683], ["H", "8j", 0.0811, 0.1262, 0.0664], ["H", "8j", 0.0945, 0.0386, 0.7604], ["H", "8j", 0.1452, 0.4611, 0.949], ["H", "8j", 0.1915, 0.2481, 0.1625], ["H", "8j", 0.2214, 0.4618, 0.3985], ["C", "4h", 0, 0.1804, 0.5], ["C", "4h", 0, 0.3139, 0.5], ["C", "8j", 0.1052, 0.718, 0.6137], ["C", "8j", 0.1067, 0.2123, 0.6132], ["C", "8j", 0.2058, 0.3294, 0.7214], ["C", "8j", 0.2134, 0.1657, 0.7208], ["O", "4g", 0, 0.0974, 0], ["O", "4g", 0, 0.4057, 0], ["O", "4i", 0.0218, 0, 0.7789], ["O", "4i", 0.2861, 0, 0.0778], ["O", "4i", 0.3312, 0, 0.5643], ["O", "8j", 0.1935, 0.1937, 0.1655], ["O", "8j", 0.1901, 0.3111, 0.1682], ["O", "8j", 0.1929, 0.3888, 0.7013], ["O", "8j", 0.2046, 0.1056, 0.6972]], "relaxed_in": "r²SCAN+rVV10", "starting_structure": "a measured one from the Crystallography Open Database"}, "values": {"band_gap_eV": 3.57, "gap_type": "direct", "valence_top_at": "zone-boundary point k = (0, 0, 0.5)", "conduction_bottom_at": "zone-boundary point k = (0, 0, 0.5)", "least_direct_gap_eV": 3.57, "sizes_of_the_largest_moments_within_atomic_spheres_μB": {"Cu": 0.82}}, "ground_state": {"method": "r²SCAN+rVV10", "program": "dft", "energy_above_hull_meV_per_atom": 95, "band_gap_eV": 1.33, "magnetic_order": "ferromagnetic", "kind_of_order_is_decided_in_this_method": false}, "notes_on_the_results": {"notes": ["Both edges belong to the majority spin.", "The valence bands are as high at Γ, to within 0.01 eV.", "The remaining notes are on the crystal's structure and ground state.", "Its volume ends 6% smaller than in the measured structure from which it began. The calculation leaves out thermal and zero-point expansion.", "The magnetic order is undecided, since the lowest states are too close to rank with confidence."]}, "run_times": {"this_property": ["HSE06 single point with band energies (77 atoms, 10 k-points, bands at 5 k-points, spin-polarised): 70 s on 32 vCPUs (AMD EPYC)."]}}